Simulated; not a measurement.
{"material": "amorphous Ti₀.₉Sc₀.₁O₁.₉₅ on GaN", "family": "amorphous insulators on GaN and silicon carbide", "design": {"channel": "GaN", "host": "Ti", "guest": "Sc", "share": 0.1, "nitrogen": 0}, "what": "one cell of amorphous Ti₀.₉Sc₀.₁O₁.₉₅", "formula": "Sc4Ti32O70", "method": "Quenched from the melt with the learned potential PET-MAD, which also gave the vibrations, and relaxed with its cell in r²SCAN (our DFT code). The gap with vibrations is from one snapshot, so its difference from the gap at rest is noisy. A gap is at Γ. It passes over one filled level for every 20 anions, and up to as many empty ones that are spread over fewer than ten atoms. Our DFT code is version 0.2.0, and VASP is version 6.6.1, in our patched build r10. PET-MAD gives forces in two ways, as the gradient of its energy and by a quicker direct prediction, which needn't agree with it. This cell was quenched with the gradient, and the glasses in the method's own check against measurements with the direct forces. The optical permittivity is from r²SCAN in VASP.", "check_against_measurements": {"summary": "Barriers for holes were compared with 18 photoemission values from three groups, mostly of simple oxides on GaN. A change of insulator within one group's values was 0.63 eV off, against 1.03 eV for predicting no change, but among the metal oxides alone it was hardly better than predicting no change. Barriers for electrons failed the same check (1.6 eV off, no better than no change), and oxynitrides, the interface's own dipole and the other properties are unchecked.", "properties": {"barrier for holes": {"bar": "missed, with an error in a change of 0.63 eV, where 0.5 was allowed and predicting no change gives 1.03", "least_change_taken_as_resolved": "0.65 eV"}}, "failed": {"barrier for electrons": "an error in a change of 1.63 eV, against a bar of 0.50 and 1.60 for predicting no change"}}, "known_limit": "Against 12 measured cases on GaN and SiC, ten of this method's conduction edges were within about 0.8 eV, as often high as low. MgO's was about 3 eV too low, and that of an oxide of Al and Ti 1.5 eV too high. So a change in the barrier for electrons between insulators was no better than predicting none.", "caveats": ["By our own rule, a cell is partly crystallised if its cations' strongest Bragg peak is over half a perfect crystal's. Glassy ones have 0.15 to 0.4 of it, and some lie between.", "The hybrid's gaps of these glasses can miss those of real films by about 2 eV either way. Silica's is 9.9 eV against a measured 8.9 (Afanas'ev and Stesmans, 2000), and MgO's barriers on GaN are 2.3 eV for holes and 0.1 for electrons, against a measured 1.2 and 2.8 (Supardan and colleagues, 2019)."], "quench_ps": 14.7, "partly_crystallised": false, "density_g_cm3": 3.361, "optical_permittivity_zz": 4.636, "gap_ev": {"r2scan": 3.325, "hse06": 4.53, "dielectric_dependent_pbe0": 4.966, "dielectric_dependent_pbe0_with_vibrations": 4.701}, "cations": {"Sc": {"anions_around": 5.75, "median_bond_angstrom": 2.118}, "Ti": {"anions_around": 5.25, "median_bond_angstrom": 1.91}}, "largest_force_left_ev_angstrom": 0.049, "structure_from_learned_potential": {"lattice_angstrom": [[11.239, 0.0, 0.0], [0.0, 11.239, 0.0], [0.0, 0.0, 11.239]], "sites_fractional": [["Ti", 0.9432, 0.6142, 0.4371], ["O", 0.7334, 0.7857, 0.7431], ["O", 0.8273, 0.705, 0.5192], ["Ti", 0.0418, 0.6233, 0.766], ["O", 0.088, 0.2278, 0.1572], ["O", 0.5529, 0.0666, 0.0718], ["O", 0.2247, 0.4129, 0.0792], ["Ti", 0.1782, 0.3722, 0.725], ["O", 0.4445, 0.472, 0.1832], ["O", 0.4542, 0.1219, 0.5215], ["O", 0.957, 0.0037, 0.0413], ["O", 0.1511, 0.7237, 0.6718], ["O", 0.8319, 0.7973, 0.9926], ["O", 0.0684, 0.7103, 0.3976], ["Ti", 0.5482, 0.0494, 0.8864], ["Sc", 0.8651, 0.3362, 0.623], ["Ti", 0.4565, 0.7891, 0.9734], ["O", 0.1399, 0.1772, 0.8847], ["Ti", 0.4938, 0.7678, 0.5162], ["Ti", 0.2986, 0.7953, 0.6991], ["O", 0.8746, 0.594, 0.7612], ["Ti", 0.4602, 0.3144, 0.8285], ["Ti", 0.4204, 0.0462, 0.6587], ["O", 0.0418, 0.314, 0.6308], ["O", 0.6203, 0.2499, 0.3431], ["O", 0.464, 0.7722, 0.363], ["O", 0.3984, 0.97, 0.9445], ["Ti", 0.3996, 0.023, 0.1165], ["O", 0.6379, 0.8432, 0.507], ["O", 0.2892, 0.6561, 0.1271], ["O", 0.7289, 0.0406, 0.8888], ["O", 0.3545, 0.6843, 0.5821], ["Ti", 0.8163, 0.4697, 0.1793], ["Ti", 0.7548, 0.8747, 0.8741], ["O", 0.5087, 0.3808, 0.6931], ["Ti", 0.7682, 0.1953, 0.3467], ["O", 0.7427, 0.4768, 0.5855], ["O", 0.686, 0.8621, 0.1818], ["O", 0.1499, 0.4599, 0.2956], ["Ti", 0.7602, 0.653, 0.6565], ["Sc", 0.2028, 0.6123, 0.5105], ["O", 0.868, 0.2576, 0.9664], ["Sc", 0.9174, 0.1609, 0.1047], ["Ti", 0.3893, 0.1294, 0.3722], ["Ti", 0.139, 0.1247, 0.2893], ["Ti", 0.0524, 0.8417, 0.2864], ["O", 0.5095, 0.4143, 0.9476], ["Ti", 0.2176, 0.2768, 0.9949], ["O", 0.2315, 0.1082, 0.4345], ["O", 0.8259, 0.2386, 0.4855], ["Ti", 0.011, 0.8745, 0.9706], ["Ti", 0.5236, 0.3786, 0.3044], ["Ti", 0.7767, 0.8881, 0.4483], ["O", 0.2951, 0.35, 0.8562], ["Ti", 0.933, 0.021, 0.6874], ["O", 0.2315, 0.4827, 0.6352], ["O", 0.0435, 0.7116, 0.8907], ["O", 0.7249, 0.0258, 0.372], ["O", 0.4874, 0.0301, 0.2776], ["O", 0.9555, 0.4423, 0.0995], ["O", 0.5864, 0.6382, 0.6183], ["O", 0.8503, 0.1592, 0.7145], ["O", 0.4086, 0.8888, 0.5912], ["O", 0.3684, 0.7522, 0.8373], ["O", 0.3901, 0.2806, 0.3211], ["O", 0.4065, 0.1456, 0.8035], ["O", 0.0178, 0.5529, 0.558], ["O", 0.008, 0.7949, 0.1386], ["O", 0.0693, 0.2513, 0.3849], ["Ti", 0.2816, 0.5137, 0.1959], ["O", 0.2966, 0.6149, 0.3466], ["O", 0.7929, 0.6339, 0.1994], ["O", 0.7447, 0.4948, 0.0145], ["O", 0.0709, 0.0646, 0.6233], ["O", 0.5256, 0.47, 0.4353], ["O", 0.2738, 0.9703, 0.7335], ["O", 0.5321, 0.6549, 0.024], ["O", 0.5923, 0.8674, 0.9253], ["O", 0.0634, 0.4657, 0.8255], ["O", 0.2151, 0.8516, 0.2913], ["O", 0.4082, 0.8544, 0.1273], ["O", 0.9274, 0.9218, 0.8185], ["O", 0.0311, 0.0095, 0.2937], ["O", 0.1623, 0.9326, 0.946], ["Ti", 0.8266, 0.7802, 0.1626], ["Ti", 0.3348, 0.7517, 0.2591], ["O", 0.2833, 0.08, 0.225], ["O", 0.8628, 0.2924, 0.2418], ["O", 0.9148, 0.4878, 0.3313], ["O", 0.6, 0.2169, 0.8726], ["Ti", 0.7664, 0.21, 0.8504], ["O", 0.6527, 0.4269, 0.2004], ["Ti", 0.031, 0.3663, 0.2638], ["Ti", 0.6436, 0.0115, 0.2114], ["Ti", 0.2501, 0.0498, 0.8799], ["Sc", 0.8889, 0.4439, 0.9187], ["O", 0.3185, 0.157, 0.0224], ["O", 0.2509, 0.2391, 0.6395], ["O", 0.558, 0.0038, 0.7293], ["O", 0.7631, 0.11, 0.1754], ["Ti", 0.1315, 0.1947, 0.5489], ["O", 0.7897, 0.3616, 0.7876], ["O", 0.8643, 0.9468, 0.5655], ["Ti", 0.5773, 0.5025, 0.0588], ["Ti", 0.5819, 0.4797, 0.5842], ["O", 0.8776, 0.8258, 0.3231]]}, "structure_after_r2scan": {"lattice_angstrom": [[11.338, 0.24, 0.062], [0.24, 11.123, 0.099], [0.062, 0.099, 11.098]], "sites_fractional": [["Ti", 0.9495, 0.6181, 0.4263], ["O", 0.742, 0.7822, 0.7366], ["O", 0.8263, 0.7015, 0.5101], ["Ti", 0.0559, 0.606, 0.7618], ["O", 0.0917, 0.2247, 0.1491], ["O", 0.5528, 0.0656, 0.0637], ["O", 0.221, 0.4119, 0.0918], ["Ti", 0.1713, 0.3623, 0.74], ["O", 0.442, 0.4759, 0.1898], ["O", 0.4573, 0.1262, 0.5204], ["O", 0.9424, 0.9889, 0.0358], ["O", 0.1509, 0.7363, 0.6608], ["O", 0.841, 0.7791, 0.9854], ["O", 0.0732, 0.7157, 0.3939], ["Ti", 0.5508, 0.0462, 0.8797], ["Sc", 0.8613, 0.329, 0.6269], ["Ti", 0.4561, 0.7911, 0.9672], ["O", 0.1428, 0.1904, 0.8748], ["Ti", 0.4937, 0.7673, 0.5134], ["Ti", 0.2965, 0.7976, 0.6927], ["O", 0.8869, 0.5841, 0.7552], ["Ti", 0.4583, 0.3151, 0.8373], ["Ti", 0.4194, 0.0466, 0.6562], ["O", 0.0376, 0.3163, 0.6348], ["O", 0.6169, 0.2538, 0.3529], ["O", 0.4631, 0.766, 0.3583], ["O", 0.3997, 0.9701, 0.9412], ["Ti", 0.4025, 0.023, 0.1154], ["O", 0.6341, 0.8437, 0.4966], ["O", 0.282, 0.6591, 0.1296], ["O", 0.7293, 0.0313, 0.8818], ["O", 0.3584, 0.6797, 0.5834], ["Ti", 0.8109, 0.4688, 0.1849], ["Ti", 0.7572, 0.8647, 0.8717], ["O", 0.5021, 0.3937, 0.7041], ["Ti", 0.767, 0.1976, 0.3477], ["O", 0.7398, 0.4741, 0.5904], ["O", 0.6955, 0.8692, 0.1724], ["O", 0.1422, 0.4697, 0.3041], ["Ti", 0.7686, 0.6455, 0.6532], ["Sc", 0.2009, 0.619, 0.5164], ["O", 0.8724, 0.2477, 0.9716], ["Sc", 0.9241, 0.1461, 0.1139], ["Ti", 0.3895, 0.1349, 0.3724], ["Ti", 0.1414, 0.1241, 0.2895], ["Ti", 0.0524, 0.8461, 0.2794], ["O", 0.5102, 0.4019, 0.9635], ["Ti", 0.2087, 0.2796, 0.002], ["O", 0.2348, 0.1062, 0.4364], ["O", 0.828, 0.2331, 0.4866], ["Ti", 0.0165, 0.8666, 0.9612], ["Ti", 0.5189, 0.3857, 0.3175], ["Ti", 0.7751, 0.8857, 0.4454], ["O", 0.2951, 0.3537, 0.8639], ["Ti", 0.9352, 0.0154, 0.6803], ["O", 0.1999, 0.5054, 0.6758], ["O", 0.0596, 0.7006, 0.8827], ["O", 0.7274, 0.0283, 0.368], ["O", 0.4916, 0.0352, 0.2749], ["O", 0.9568, 0.442, 0.1015], ["O", 0.5908, 0.6456, 0.6258], ["O", 0.8538, 0.1557, 0.7184], ["O", 0.4007, 0.8906, 0.58], ["O", 0.3682, 0.7555, 0.8339], ["O", 0.3852, 0.2908, 0.3294], ["O", 0.4089, 0.1477, 0.8005], ["O", 0.0215, 0.5583, 0.5515], ["O", 0.016, 0.7872, 0.1347], ["O", 0.0738, 0.2531, 0.3811], ["Ti", 0.2771, 0.5172, 0.2048], ["O", 0.2955, 0.6151, 0.3508], ["O", 0.7963, 0.6361, 0.2043], ["O", 0.742, 0.4891, 0.0235], ["O", 0.069, 0.0658, 0.6142], ["O", 0.5175, 0.4805, 0.4473], ["O", 0.2745, 0.9775, 0.7309], ["O", 0.5268, 0.6502, 0.0237], ["O", 0.5959, 0.8596, 0.9229], ["O", 0.0564, 0.446, 0.8445], ["O", 0.2138, 0.8605, 0.2909], ["O", 0.4081, 0.8536, 0.1267], ["O", 0.9341, 0.9127, 0.8115], ["O", 0.0249, 0.0201, 0.274], ["O", 0.159, 0.9389, 0.9441], ["Ti", 0.834, 0.7794, 0.1564], ["Ti", 0.3325, 0.7537, 0.2587], ["O", 0.2885, 0.0857, 0.2255], ["O", 0.8671, 0.2913, 0.2437], ["O", 0.9154, 0.4849, 0.3319], ["O", 0.6015, 0.2112, 0.8653], ["Ti", 0.7691, 0.2039, 0.8574], ["O", 0.6513, 0.438, 0.2181], ["Ti", 0.034, 0.3761, 0.2504], ["Ti", 0.646, 0.019, 0.2048], ["Ti", 0.2505, 0.0535, 0.8774], ["Sc", 0.8875, 0.4347, 0.922], ["O", 0.3136, 0.1563, 0.0204], ["O", 0.2492, 0.2488, 0.6344], ["O", 0.5544, 0.9917, 0.7238], ["O", 0.7576, 0.123, 0.1703], ["Ti", 0.1294, 0.2008, 0.5459], ["O", 0.7849, 0.3577, 0.7945], ["O", 0.8615, 0.9439, 0.5622], ["Ti", 0.5738, 0.4993, 0.0671], ["Ti", 0.5794, 0.4876, 0.5946], ["O", 0.8828, 0.8299, 0.3175]]}, "run_times": ["r²SCAN and HSE06 on the channel's crystal in our DFT code (4 atoms): 11 s on 16 vCPUs (Intel Xeon).", "melt and quench of the insulator on the channel with PET-MAD, 10 runs (289 atoms): 731 to 1,846 s each on 16 vCPUs (AMD EPYC, Intel Xeon).", "r²SCAN relaxation of the stack in our DFT code, 10 runs (379 atoms): 341 to 1,014 s each on 16 vCPUs (AMD EPYC, Intel Xeon).", "melt, quench and vibrations of the glass with PET-MAD, on its energy's gradient, 6 runs (106 atoms): 3,785 to 3,989 s each on 4 vCPUs (AMD EPYC).", "r²SCAN relaxation of the glass in our DFT code, 6 runs (106 atoms): 157 to 917 s each on 16 vCPUs (AMD EPYC, Intel Xeon).", "levels of the glass in our DFT code, once with HSE06 and twice with dielectric-dependent PBE0, 6 runs (106 atoms): 268 to 999 s each on 16 vCPUs (AMD EPYC, Intel Xeon)."]}